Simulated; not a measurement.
{"step": "Ti(CH3)Cl* → Ti(CH3)* + Cl*", "face": "C54-TiSi₂(111)", "about": "Part of a network of reactions for the thermal atomic layer deposition of TiSi2 on itself. The slab was cut from the crystal at rev-vdW-DF2's lattice (a = 4.805, b = 8.267, c = 8.541 Å), and is 6.9 Å thick, with its lowest 42% of atoms held and Si outermost. In rev-vdW-DF2 it had the lowest surface energy of 26 endings of 9 low-index faces that aren't polar, each in its smallest cell, at chemical potentials midway between those of the film's equilibria with its two neighbouring solids. In rev-vdW-DF2's tests of this slab with Cl, CO and an adatom, a finer k-mesh than the energies' moved an energy of adsorption by up to 0.01 eV (1.1%), a wider cell (where the site was the same) by 0.006 eV (0.5%), and more held layers by 0.04 eV (3.5%), where the percentages are of those energies' mean size. The film is taken to be this form of the crystal, though it may grow in another, or be amorphous.", "method": "Plane-wave PAW DFT in our DFT code. rev-vdW-DF2 made the structures and vibrations, from starts that learned potentials proposed, and r²SCAN+rVV10, optB88-vdW and RPBE are single points on those structures. optB88-vdW is close kin to rev-vdW-DF2, so their agreement shows little, and RPBE has no dispersion, so it binds large fragments too weakly. A star marks what is adsorbed. Each fragment is alone in its cell on a clean face, where a film that grows is crowded and rough. Energies are electronic, with no zero-point energy unless they say so. The slab is Ti24Si48, with its lowest 30 atoms held, in a cell of 1.36 nm² by 22.5 Å, with a dipole correction. Its k-mesh is 2×2 shifted for structures and 3×3 for energies, which are extrapolated from a Gaussian smearing of 0.2 eV. Each energy had a search for lower electronic states. rev-vdW-DF2's also tested for a magnet, and the other methods have spin only where it found one. Wavenumbers are with the slab held still, so by the reduced mass the stretch of a bond to one of its atoms is too low, by up to about half where that atom is much the lighter. Reactants and products are each at their lowest found, and apart, from runs that aren't among those timed here. Atoms count as bonded within 1.22 times the sum of their covalent radii plus 0.1 Å, and hollows of different stacking aren't told apart.", "search": "The learned potential PET-MAD began 18 scans and 40 guesses with the bonds half made, and refined the lowest, which it also tried at 24 other places. Another learned potential climbed from 32 copies of the lowest tops. DFT tried 4 of the lowest paths, and a lower one may exist. Moves between sites and conformers are taken to be faster than the step. One calculator jumped between all these structures, which is the likely cause of any warning on its trajectory's energy.", "known_errors": ["Against 15 barriers of small molecules on Ru, Rh, Ir and NiAl, derived from measurements (three are those of functionals that match molecular beams, one of them RPBE), the mean absolute error was 0.41 eV (46% of the mean size) in rev-vdW-DF2, 0.50 (55%) in r²SCAN+rVV10, 0.35 (39%) in optB88-vdW and 0.16 (18%) in RPBE. On average rev-vdW-DF2 put the 7 from the gas 0.56 eV (77%) too low, the 5 splittings on the surface 0.29 eV (31%) too low and the 3 recombinations 0.28 eV (22%) too high. In rev-vdW-DF2, 29 differences between them of over 0.2 eV (0.87 on average) were 58% off, and 86% had the right sign. So rev-vdW-DF2 missed our pass mark (0.2 eV and 25%, with differences under 50% off and 85% right in sign). RPBE met it. Trends between faces are barely tested. No measured case had a halogen, a precursor or a large ligand, or was on Mo or a silicide.", "In all 26 whole reactions that were checked against tabulated enthalpies (of metal halides, carbonyls and RuO₄), all four methods put the way from the gaseous precursor to the film too far uphill, by a mean 1.6 to 1.9 eV a molecule (47% to 57% of the mean size). Their spread doesn't show this error, and how it's shared among the steps is unknown.", "A random 162 steps were searched again on PET-MAD alone, about three times as hard and from another seed. In rev-vdW-DF2 its top was over 0.1 eV lower (about 14% of a typical barrier) in 24, and that much higher in 11. Only 10 of the lower ones were converged saddles that lead to the products, and those were at most 0.5 eV lower.", "As a test of the program alone, VASP made r²SCAN+rVV10 single points on the same structures for 1099 steps of smaller fragments without spin. Its barriers differed from our DFT code's by a mean 0.004 eV (0.6% of their mean size), and by at most 0.03."], "outcome": "The top is a saddle that was converged on DFT's forces, with a negative curvature along its mode. DFT relaxations from its two sides gave the structures before and after it. Those could stop at 0.05 eV/Å, so either may be a shelf and no true minimum.", "top_above_the_reactants_eV": {"rev-vdW-DF2": 0.76, "r²SCAN+rVV10": 0.85, "optB88-vdW": 0.8, "RPBE": 0.78, "range": "0.09 eV, 11% of their mean size (0.09 eV without RPBE)"}, "reaction_energy_eV": {"rev-vdW-DF2": 0.59, "r²SCAN+rVV10": 0.61, "optB88-vdW": 0.64, "RPBE": 0.53, "range": "0.11 eV, 19% of their mean size (0.05 eV without RPBE)", "signs": "agree"}, "rates": {"about": "By transition-state theory, at kT/h over the highest in free energy of the top and the two sides, with no tunnelling, diffusion or count of equivalent paths. Where two fragments meet, a constant is per site, and is to be multiplied by both coverages. The adsorbate's atoms vibrate harmonically on a rigid slab, with imaginary modes and those under 50 cm⁻¹ raised to that, which understates the entropy of what is loosely bound.", "°C": [200, 300, 400], "forward": {"rev-vdW-DF2_zero_point_change_to_the_top_eV": -0.07, "rev-vdW-DF2_prefactor_over_the_top_at_300_°C_per_s": "1.8e+13", "log10_rate_constant_per_s": {"rev-vdW-DF2": [5.8, 7.2, 8.2], "r²SCAN+rVV10": [4.9, 6.4, 7.5], "optB88-vdW": [5.5, 6.9, 7.9], "RPBE": [5.6, 7.0, 8.0], "range": [0.9, 0.8, 0.7], "range_without_RPBE": [0.9, 0.8, 0.7]}}, "backward": {"rev-vdW-DF2_zero_point_change_to_the_top_eV": 0.0, "rev-vdW-DF2_prefactor_over_the_top_at_300_°C_per_s": "2.3e+12", "log10_rate_constant_per_s": {"rev-vdW-DF2": [10.6, 10.9, 11.1], "r²SCAN+rVV10": [9.9, 10.3, 10.7], "optB88-vdW": [10.8, 11.1, 11.3], "RPBE": [9.7, 10.2, 10.5], "range": [1.1, 0.9, 0.8], "range_without_RPBE": [0.9, 0.8, 0.6]}}}, "in_rev-vdW-DF2": {"apart": {"Ti(CH3)Cl*": "Ti to 4 Si and 1 Ti; C to 1 Si", "Ti(CH3)*": "Ti to 4 Si and 2 Ti", "Cl*": "Cl to 1 Si and 1 Ti"}, "along_the_path": {"before": {"eV_against_the_top_on_the_structures_mesh": -0.38, "parting_Ti1–Cl6_Å": 2.46, "bonded": "Ti to 4 Si and 1 Ti; Cl to 1 Ti"}, "top": {"eV_against_the_top_on_the_structures_mesh": 0.0, "parting_Ti1–Cl6_Å": 3.42, "bonded": "Ti to 4 Si and 2 Ti; Cl to 1 Si and 1 Ti"}, "after": {"eV_against_the_top_on_the_structures_mesh": -0.18, "parting_Ti1–Cl6_Å": 4.22, "bonded": "Ti to 4 Si and 2 Ti; Cl to 1 Si and 1 Ti"}}, "at_the_top": {"bonds_to_the_slab_Å": {"Ti1–Si(s)": [2.6, 2.63, 2.73, 2.8], "Ti1–Ti(s)": [2.67, 3.36], "Cl6–Ti(s)": [2.54], "Cl6–Si(s)": [2.67]}, "own_bonds_Å": {"Ti1–C2": 2.08, "C2–H3": 1.1, "C2–H4": 1.1, "C2–H5": 1.1}, "bader_charge_e": 0.27, "bader_charges_e": {"Ti1": 1.3, "C2": -0.45, "H3": 0.02, "H4": 0.01, "H5": 0.02, "Cl6": -0.63}, "work_function_eV": {"clean": 4.68, "with_it": 4.82}, "d_band_centre_of_the_bonded_atoms_when_clean_eV": 1.1, "largest_move_of_a_slab_atom_Å": 0.18, "wavenumbers_cm-1": "103i 67 76 83 106 166 176 191 200 351 393 498 1037 1343 1348 2913 3008 3015", "structure_Å": "Ti1 0.00 0.00 0.72; C2 0.22 0.00 2.79; H3 -0.32 0.87 3.19; H4 1.30 0.08 3.02; H5 -0.19 -0.92 3.21; Cl6 -3.10 -1.11 1.63; Ti(s) -0.14 0.06 -1.94; Ti(s) 2.81 -0.64 -1.00; Si(s) -1.06 -2.17 -0.70; Si(s) 1.65 1.62 -0.48; Si(s) 1.24 -2.34 0.07; Si(s) -1.93 1.65 0.04; Ti(s) -3.05 -0.63 -0.87; Si(s) -4.77 -2.34 -0.05"}}, "run_times": ["a search for a fragment's poses with the learned potential PET-MAD (78 atoms): 565 s on 16 vCPUs (AMD EPYC).", "a search for a step's saddles with the learned potential PET-MAD (78 atoms): 989 s on 16 vCPUs (AMD EPYC).", "rev-vdW-DF2 search for a saddle and its ends in our DFT code, with the learned potential PET-MAD choosing the steps, 2 runs (78 atoms): 482 to 542 s each on 16 vCPUs (AMD EPYC).", "rev-vdW-DF2 relaxation of a slab in our DFT code (72 atoms): 25 s on 16 vCPUs (AMD EPYC).", "rev-vdW-DF2 single point on a slab in our DFT code, with a search for lower electronic states, 3 runs (72 to 78 atoms): 15 to 275 s each on 16 vCPUs (AMD EPYC).", "r²SCAN+rVV10 single point on a slab in our DFT code, with a search for lower electronic states, 2 runs (72 to 78 atoms): 68 to 151 s each on 16 vCPUs (AMD EPYC).", "optB88-vdW single point on a slab in our DFT code, with a search for lower electronic states, 2 runs (72 to 78 atoms): 23 to 63 s each on 16 vCPUs (AMD EPYC).", "RPBE single point on a slab in our DFT code, with a search for lower electronic states, 2 runs (72 to 78 atoms): 31 to 39 s each on 16 vCPUs (AMD EPYC).", "searches for saddles and their ends with a learned potential, and not DFT (78 atoms): 7 s on one shared H100.", "rev-vdW-DF2 force constants of an adsorbate by finite differences in our DFT code (78 atoms): 581 s on 16 vCPUs (AMD EPYC)."]}